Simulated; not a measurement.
{"formula": "HoIr2", "space_group": "Fd-3m", "property": "surface energy and work function", "of": {"face": "(1 1 1)", "terminations": ["half a plane of Ho, with Ir at 0.54 Å beneath it as cut", "half a plane of Ho, with 3 Ir at 1.63 Å beneath it as cut"]}, "method": {"name": "r²SCAN on a slab", "program": "our DFT code", "known_error": "In our r²SCAN tests, work functions were 0.2 eV too low on average and up to 0.7 (37 faces of 16 crystals), and five elements' mean surface energies within 21% of measurement; compounds' are untested."}, "notes": ["The surface stress is rough: in our test on one face of a metal, it went from 0.8 to 1.9 N/m with the mesh and the thickness.", "The cut leaves half of one plane on each side, and a face that ends in a whole plane can have very different values.", "The cut breaks 36.9 Ho–Ir (3.11 Å), 12.3 Ir–Ir (2.65 Å) and 8.2 Ho–Ho (3.25 Å) bonds per nm², for the two new faces together.", "The slab's two sides differ, so its energy and stress are their means, and any pair of numbers is in the order of the terminations.", "The slab is bare and stoichiometric. A learned potential (PET-OMat) chose its cut and starting positions, from which r²SCAN relaxed it, with its middle held. A reconstruction may have been missed, and no other thickness was tried.", "The values leave out spin–orbit coupling.", "The remaining notes are on the crystal's structure and ground state.", "Ho is calculated as trivalent, with its 4f electrons held in the core, so their moment and levels are left out. Its PAW file is pslibrary's, regenerated with an added f projector that was set by agreement with VASP.", "The ground state's values with spin–orbit coupling are our DFT code's without it, plus the changes that VASP finds in r²SCAN, since our DFT code can't add it with our PAW files that hold 4f electrons in the core."], "structure": {"origin_choice": 2, "cell": {"a": 7.507}, "sites": [["Ho", "8a", 0.125, 0.125, 0.125], ["Ir", "16d", 0.5, 0.5, 0.5]], "relaxed_in": "r²SCAN", "starting_structure": "a measured one from the Crystallography Open Database", "slab": {"atoms": 48, "thickness_A": 17.3, "surface_cell": {"a": 5.31, "b": 9.19, "gamma": 90.0}}}, "values": {"mean_surface_energy_J_per_m2": 2.23, "work_function_eV": [3.81, 3.15], "mean_tensile_surface_stress_averaged_over_directions_N_per_m": 2.7, "outer_atoms_move_out_from_slab_middle_A": [{"Ho": -0.19}, {"Ho": -0.28}]}, "ground_state": {"method": "r²SCAN", "program": "our DFT code", "energy_above_hull_meV_per_atom": 0, "magnetic_order_without_4f_moments": "none"}, "notes_on_the_results": {"notes": ["Another cut of this face gives 2.25 J/m², as the mean of its two sides.", "Another cut of this face gives 2.22 J/m².", "The remaining notes are on the crystal's structure and ground state.", "Spin–orbit coupling takes the ground state's density of states at the Fermi level from 0.52 to 0.64 per eV per atom."]}, "run_times": {"this_property": ["The learned potential PET-OMat, first guess at the structure, which DFT may not use (6 atoms): 10 s on 4 vCPUs (Intel Xeon).", "The learned potential PET-OMat, screening and relaxations of candidate slabs, 3 runs (at most 112 atoms): from 31 s (1 face) to 99 s (7 faces) on 16 vCPUs (AMD EPYC), summing to 3.0 min.", "Our DFT code, r²SCAN relaxation in a fixed cell, 8 runs (cell with vacuum): from 27 s (48 atoms, 25 k-points, 6 steps) to 3.7 min (48 atoms, 28 k-points, 5 steps) on 16 vCPUs, summing to 13 min.", "Our DFT code, r²SCAN single point, 12 runs: from 42 s (24 atoms, 121 k-points, cell with vacuum) to 4.1 min (48 atoms, 66 k-points, cell with vacuum) on 16 vCPUs, summing to 24 min.", "Our DFT code, r²SCAN single point, 3 runs (6 atoms): from 58 s (1,815 k-points) to 1.8 min (1,914 k-points) on 4 vCPUs (Intel Xeon), summing to 3.9 min.", "Together these used 11 vCPU-hours.", "These runs were for 8 cuts of its faces together."]}}